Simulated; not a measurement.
{"formula": "MnPd3In", "space_group": "C2/c", "property": "relaxed structure and formation energy", "method": {"name": "r²SCAN", "program": "dft", "known_error": "On magnetic metals in our tests, it missed measured formation enthalpies by 0.08 eV per atom and volumes by 2% on average. Its competing phases and elements may have used any of our builds. Put on one zero, their energies agreed within 0.13 meV per atom in nine of ten, but about one magnetic run in fifty ended in another state."}, "notes": ["A learned potential took the relaxation's first steps, and DFT finished it. No distortion of lower symmetry was looked for, except any that an order of spins or orbitals brings, so the crystal may be unstable against one.", "The hull is built from a list of measured and predicted phases of these elements, in the same method. Most of those were relaxed by a learned potential and then loosely by DFT, which in a few left the potential's cell as it was.", "In our tests the cohesive energies of 22 transition metals missed by 0.4 eV per atom on average, and a compound carries its elements' errors in proportion.", "The states at the Fermi level are averaged over about 0.1 eV.", "A label such as Pd1 counts that element's sites, in the structure's order.", "The formation energy is relative to antiferromagnetic δ-Mn (lower in r²SCAN than its usual form), fcc Pd (ferromagnetic in r²SCAN, unlike the real metal; the moments lower that metal by about 10 meV per Pd atom) and tetragonal In.", "Our list of phases has no other structure of this formula, so none was compared.", "r²SCAN can give a metal moments that are too large, or that the real one lacks, and can choose the wrong order."], "caution": "Some of these results are doubtful; see the notes after them.", "values": {"formation_energy_eV_per_atom": -0.513, "energy_above_hull_meV_per_atom": 45, "cohesive_energy_eV_per_atom": 4.1, "band_gap_eV": 0.0, "states_at_fermi_level_per_eV_per_atom": 0.34, "unenhanced_sommerfeld_coefficient_mJ_per_K2_per_mol_of_atoms": 0.8, "density_g_per_cm3": 10.21, "volume_Å3_per_atom": 15.9, "magnetic_order": "antiferromagnetic", "kind_of_order_is_decided_in_this_method": true, "net_moment_μB_per_formula_unit": 0.0, "dimensions_of_bonding": 3, "is_polar": false, "nearest_neighbours_Å": {"Mn–Pd": 2.68, "Pd–In": 2.71}, "neighbours": {"Mn": "9 Pd at 2.68 to 2.90 Å and 3 In (2 at 2.95 and 1 at 3.13 Å) [cuboctahedron]", "Pd1": "2 Mn at 2.68 Å, 3 In (2 at 2.71 and 1 at 2.98 Å) and 7 Pd at 2.83 to 2.95 Å [cuboctahedron]", "Pd2": "4 In at 2.80 Å, 4 Mn at 2.83 Å and 4 Pd (1 at 2.91, 1 at 2.92 and 2 at 2.95 Å) [cuboctahedron]", "Pd3": "3 Mn (2 at 2.69 and 1 at 2.90 Å), 2 In at 2.72 Å and 7 Pd at 2.82 to 2.95 Å [cuboctahedron]", "In": "9 Pd at 2.71 to 2.98 Å and 3 Mn (2 at 2.95 and 1 at 3.13 Å) [cuboctahedron]"}, "lowest_mixture_of_other_formulas": [{"formula": "Pd2In", "space_group": "Pnma", "share_of_atoms": 0.6, "formation_energy_eV_per_atom": -0.566, "structure_is_from": "the Materials Project"}, {"formula": "MnPd", "space_group": "P4/mmm", "share_of_atoms": 0.4, "formation_energy_eV_per_atom": -0.544, "structure_is_from": "the Materials Project"}], "energy_above_that_mixture_meV_per_atom": 45}, "structure": {"cell": {"a": 4.68, "b": 14.834, "c": 4.683, "beta": 101.9}, "sites": [["Mn", "4e", 0, 0.1423, 0.25], ["Pd", "4e", 0, 0.5541, 0.25], ["Pd", "4e", 0, 0.75, 0.25], ["Pd", "4e", 0, 0.9468, 0.25], ["In", "4e", 0, 0.3533, 0.25]], "relaxed_in": "r²SCAN", "before_relaxation": {"source": "a calculated one from the Alexandria database", "space_group": "C2/c", "cell": {"a": 4.703, "b": 14.964, "c": 4.708, "beta": 102.1}, "sites": [["Mn", "4e", 0, 0.1433, 0.25], ["Pd", "4e", 0, 0.5541, 0.25], ["Pd", "4e", 0, 0.7498, 0.25], ["Pd", "4e", 0, 0.9476, 0.25], ["In", "4e", 0, 0.3526, 0.25]]}}, "notes_on_the_results": {"notes": ["In its magnetic order, a distortion strains the crystal by up to 0.3%, which is averaged out in the structure that is given."]}, "run_times": {"relaxation_and_ground_state": ["The learned potential PET-OMat, first guess at the structure, which DFT may not use (10 atoms): 7 s on 4 vCPUs (AMD EPYC).", "r²SCAN single point (10 atoms, 60 k-points, spin-polarised): 19 s on 4 vCPUs (Intel Xeon).", "r²SCAN single point, 16 runs (spin-polarised): from 6 s (10 atoms, 240 k-points, light settings) to 56 s (20 atoms, 120 k-points, light settings) on 16 vCPUs, summing to 7.6 min.", "r²SCAN relaxation, 4 runs (spin-polarised): from 27 s (10 atoms, 675 k-points, 5 steps) to 1.8 min (20 atoms, 120 k-points, 4 steps) on 16 vCPUs, summing to 4.1 min.", "r²SCAN single point with band energies (20 atoms, 336 k-points, bands at 370 k-points, spin-polarised): 5.8 min on 16 vCPUs (Intel Xeon).", "Together these used 4.7 vCPU-hours."]}}